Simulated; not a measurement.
{"formula": "NaPb2AcSe4", "space_group": "I4/mmm", "property": "refractive index and optical absorption", "method": {"name": "r²SCAN with spin–orbit coupling, by independent particles, with the shift that would give HSE06's gap without the coupling, and without excitons, local fields or phonons", "program": "dft", "known_error": "In our tests it missed 15 measured gaps of compounds of Tl, Pb or Bi by 0.4 eV on average, mostly too low, and eight refractive indices were 4% too high."}, "notes": ["Each transition is smeared by 0.1 eV, which limits how well an onset is placed.", "The remaining notes are on the crystal's structure and ground state.", "The ground state's two gaps alone don't show whether spin–orbit coupling has inverted the bands.", "Without spin–orbit coupling, the gap in r²SCAN+rVV10 of a compound of Pb, Bi or Po can be far wider than the real one, as it is in PbTe and Bi₂Te₃.", "With spin–orbit coupling a gap in r²SCAN+rVV10 is usually too narrow, unless the bands are inverted, so it needn't be nearer the real one than the gap without."], "caution": "Some of these results are doubtful; see the notes after them.", "structure": {"cell": {"a": 6.166, "c": 12.335}, "sites": [["Na", "2a", 0, 0, 0], ["Pb", "4d", 0, 0.5, 0.25], ["Ac", "2b", 0, 0, 0.5], ["Se", "4c", 0, 0.5, 0], ["Se", "4e", 0, 0, 0.2486]], "relaxed_in": "r²SCAN+rVV10", "starting_structure": "a calculated one from the Alexandria database"}, "values": {"refractive_index_at_long_wavelengths": 3.55, "electronic_permittivity": 12.6, "refractive_index_at_589_nm": 3.99, "refractive_index_at_589_nm_by_polarisation": {"across c": 3.96, "along c": 4.05}, "birefringence_at_long_wavelengths": 0.127, "birefringence_at_589_nm": 0.086, "abbe_number": null, "onset_of_direct_absorption_at_1_per_μm_eV": 0.59, "onset_above_band_gap_eV": 0.1, "onset_of_direct_absorption_at_10_per_μm_eV": 1.56, "direct_absorption_at_589_nm_per_μm": 25, "efficiency_of_an_ideal_solar_cell_0.5_μm_thick_by_direct_absorption_percent": 13.4}, "ground_state": {"method": "r²SCAN+rVV10", "program": "dft", "energy_above_hull_meV_per_atom": 0, "magnetic_order": "none"}, "notes_on_the_results": {"notes": ["Every transition is moved up by 0.14 eV, which without the coupling would make the least direct gap 1.26 eV, as in HSE06. The coupling narrows r²SCAN's least direct gap by 0.76 eV, to 0.36 eV, which the shift makes 0.50 eV. It narrows r²SCAN's band gap by 0.76 eV, and the same change turns the 1.26 eV in HSE06 into 0.50 eV.", "The polarisations' onsets lie close together: their spread, from where one reaches 1 per μm to where all do, is 0.02 eV.", "Up to 7 eV, the mean ε₂, smoothed by 0.1 eV, has a peak of 18 at 2.8 eV.", "Light of 589 nm lies above the direct gap, so the index there is the real part of a complex one, which we haven't tested and which can change fast with the wavelength. The mean index rises by 0.0367 from 656 to 486 nm, for an Abbe number of 81.5, which doesn't count, since the crystal absorbs at or near those wavelengths.", "Sunlight (AM1.5G) offers 66.7 mA/cm² above the band gap of 0.50 eV, of which a film 500 nm thick on a mirror, with no reflection at its front, absorbs 60.9. With only the radiative loss of a perfect absorber with that gap, a film's efficiency would be 13.4%.", "Without the coupling, by the same functional and shift, absorption would reach 1 per μm at 1.46 eV, which is 0.20 eV above its band gap of 1.26 eV; the spread between polarisations would be 0.27 eV; at 589 nm the absorption would be 10 per μm and the index 4.12; a film's efficiency would be 28.2%."]}, "run_times": {"this_property": ["r²SCAN single point, 2 runs (8 atoms): 10 s (36 k-points) and 27 s (200 k-points) on 4 vCPUs (Intel Xeon).", "r²SCAN single point with band energies, 3 runs (8 atoms, 36 k-points): from 18 s (bands at 22 k-points) to 35 s (bands at 50 k-points) on 4 vCPUs (Intel Xeon), summing to 82 s.", "HSE06 single point with band energies (8 atoms, 75 k-points, bands at 5 k-points): 29 s on 32 vCPUs (Intel Xeon).", "r²SCAN+SOC single point with band energies (8 atoms, 36 k-points, with a search for the band edges over many further k-points): 70 s on 16 vCPUs (Intel Xeon).", "r²SCAN+SOC ground state and band symmetries (8 atoms, 4×4×4 k-mesh): 55 s on 16 vCPUs (Intel Xeon).", "r²SCAN+SOC single point with independent-particle optics (8 atoms, 245 k-points, 6,615-point k-mesh for the optics, 108 empty bands): 35 min on 32 vCPUs (Intel Xeon).", "r²SCAN single point with independent-particle optics (8 atoms, 245 k-points, 6,615-point k-mesh for the optics, 54 empty bands): 4.2 min on 16 vCPUs (Intel Xeon).", "r²SCAN single point with independent-particle optics (8 atoms, 75 k-points, 54 empty bands, k·p interpolation between the k-points): 4.5 min on 4 vCPUs (Intel Xeon).", "Together these used 21 vCPU-hours."]}}